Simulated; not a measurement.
{"formula": "C16H12CoO6", "space_group": "P2_1/c", "property": "electric field gradients and quadrupole couplings", "method": {"name": "r²SCAN+rVV10", "program": "dft", "known_error": "In our tests on 74 crystals, none a known magnet or with a U, 83 quadrupole couplings lay typically 10% from the measured ones, but small ones can be far off, and in four salts with nearly degenerate d orbitals Fe's Mössbauer splittings were mostly 1.6 to 3 times too large."}, "notes": ["The gradients are for atoms at rest. Vzz is the tensor's principal value of largest size. A coupling is the size of eQVzz/h, for the isotope's tabulated quadrupole moment Q (Stone, IAEA, INDC(NDS)-0833, 2021). A site's number counts its element's sites in the structure's order.", "The gradients are those of the magnetic state, whose order, uneven filling of the orbitals or slight distortion can give a site a gradient or an asymmetry that the structure's symmetry forbids. Where it makes a site's atoms differ, the largest is given. An NQR line leaves out the hyperfine field of that order, which would split it.", "Our tests had no ²H. Where water or a CH₃, NH₃ or NH₄ group turns, a measured coupling is an average, and can be far smaller.", "The remaining notes are on the crystal's structure and ground state.", "Without a U, the gap in r²SCAN+rVV10 of a compound with moments on an open d shell can be several times too narrow.", "r²SCAN+rVV10 can choose the wrong magnetic order, or give one to a crystal that really has none."], "structure": {"cell": {"a": 11.844, "b": 6.478, "c": 8.604, "beta": 95.05}, "sites": [["Co", "2a", 0, 0, 0], ["H", "4e", 0.0817, 0.0641, 0.4666], ["H", "4e", 0.1815, 0.1552, 0.6188], ["H", "4e", 0.229, 0.0563, 0.4407], ["H", "4e", 0.3124, 0.6063, 0.7263], ["H", "4e", 0.3569, 0.2356, 0.0452], ["H", "4e", 0.4997, 0.6945, 0.8476], ["C", "4e", 0.1137, 0.7166, 0.2508], ["C", "4e", 0.1625, 0.1413, 0.493], ["C", "4e", 0.2267, 0.6419, 0.3215], ["C", "4e", 0.2421, 0.0395, 0.9103], ["C", "4e", 0.3229, 0.7577, 0.2993], ["C", "4e", 0.3488, 0.096, 0.9766], ["C", "4e", 0.4293, 0.7055, 0.3677], ["C", "4e", 0.4442, 0.5281, 0.4603], ["O", "4e", 0.0239, 0.6738, 0.3119], ["O", "4e", 0.1168, 0.6744, 0.6293], ["O", "4e", 0.1485, 0.1577, 0.9243]], "relaxed_in": "r²SCAN+rVV10", "starting_structure": "a measured one from the Crystallography Open Database"}, "values": {"sites": {"Co": {"Vzz_1e21_V_per_m2": -10.5, "asymmetry": 0.19, "Vzz_axis": "at 56° to its shortest bond (to O)", "isotope": "59Co", "quadrupole_coupling_size_MHz": 106, "highest_NQR_line_MHz": 22.7}, "H1": {"Vzz_1e21_V_per_m2": 2.79, "asymmetry": 0.09, "isotope": "2H", "quadrupole_coupling_size_MHz": 0.193, "highest_NQR_line_MHz": 0.149}, "H2": {"Vzz_1e21_V_per_m2": 2.73, "asymmetry": 0.1, "isotope": "2H", "quadrupole_coupling_size_MHz": 0.189, "highest_NQR_line_MHz": 0.146}, "H3": {"Vzz_1e21_V_per_m2": 2.73, "asymmetry": 0.08, "isotope": "2H", "quadrupole_coupling_size_MHz": 0.189, "highest_NQR_line_MHz": 0.145}, "H4": {"Vzz_1e21_V_per_m2": 2.86, "asymmetry": 0.04, "isotope": "2H", "quadrupole_coupling_size_MHz": 0.197, "highest_NQR_line_MHz": 0.15}, "H5": {"Vzz_1e21_V_per_m2": 2.94, "asymmetry": 0.11, "isotope": "2H", "quadrupole_coupling_size_MHz": 0.203, "highest_NQR_line_MHz": 0.158}, "H6": {"Vzz_1e21_V_per_m2": 2.93, "asymmetry": 0.09, "isotope": "2H", "quadrupole_coupling_size_MHz": 0.202, "highest_NQR_line_MHz": 0.156}, "C1": {"Vzz_1e21_V_per_m2": 3.39, "asymmetry": 0.26}, "C2": {"Vzz_1e21_V_per_m2": 5.1, "asymmetry": 0.07}, "C3": {"Vzz_1e21_V_per_m2": 1.68, "asymmetry": 0.64}, "C4": {"Vzz_1e21_V_per_m2": -3.59, "asymmetry": 0.23}, "C5": {"Vzz_1e21_V_per_m2": 3.43, "asymmetry": 0.12}, "C6": {"Vzz_1e21_V_per_m2": 1.69, "asymmetry": 0.16}, "C7": {"Vzz_1e21_V_per_m2": 2.31, "asymmetry": 0.17}, "C8": {"Vzz_1e21_V_per_m2": 2.84, "asymmetry": 0.37}, "O1": {"Vzz_1e21_V_per_m2": -12.3, "asymmetry": 0.71, "isotope": "17O", "quadrupole_coupling_size_MHz": 7.61, "highest_NQR_line_MHz": 2.11}, "O2": {"Vzz_1e21_V_per_m2": -12.3, "asymmetry": 0.74, "isotope": "17O", "quadrupole_coupling_size_MHz": 7.6, "highest_NQR_line_MHz": 2.1}, "O3": {"Vzz_1e21_V_per_m2": 16.8, "asymmetry": 0.8, "isotope": "17O", "quadrupole_coupling_size_MHz": 10.4, "highest_NQR_line_MHz": 2.84}}}, "ground_state": {"method": "r²SCAN+rVV10", "program": "dft", "energy_above_hull_meV_per_atom": 219, "magnetic_order": "antiferromagnetic", "kind_of_order_is_decided_in_this_method": false}, "notes_on_the_results": {"notes": ["By Löwdin's projections, Co's d orbitals hold 7.26 electrons, and dxy + dx²−y² − (dxz + dyz)/2 − dz² is −0.45, with z along the axis of Vzz. These counts move charge from anions to cations, so they compare only between sites with like neighbours, and to about 0.03 electron. A positive imbalance makes Vzz more positive, but uneven p orbitals, which aren't counted, often outweigh it."]}, "run_times": {"this_property": ["r²SCAN+rVV10 single point with electric field gradients, with its SCF unconverged, 2 runs (70 atoms, 60 k-points, spin-polarised): 8.9 to 15 min each on 16 vCPUs (AMD EPYC).", "r²SCAN+rVV10 single point with electric field gradients (70 atoms, 60 k-points, spin-polarised): 6.4 min on 32 vCPUs (AMD EPYC).", "r²SCAN+rVV10 single point, with its SCF unconverged (70 atoms, 60 k-points, spin-polarised): 11 min on 16 vCPUs (AMD EPYC).", "r²SCAN+rVV10 single point (70 atoms, 60 k-points, spin-polarised): 9.2 min on 32 vCPUs (AMD EPYC).", "Together these used 18 vCPU-hours."]}}